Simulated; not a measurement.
{"formula": "C5H9N5S", "space_group": "P2_1/c", "property": "electric field gradients and quadrupole couplings", "method": {"name": "r²SCAN+rVV10", "program": "dft", "known_error": "In our tests on 74 crystals, 83 quadrupole couplings of various elements lay typically 10% from the measured ones, and within 25% four times in five, though small ones can be far off."}, "notes": ["The gradients are for atoms at rest. Vzz is the tensor's principal value of largest size. A coupling is the size of eQVzz/h, for the isotope's tabulated quadrupole moment Q (Stone, IAEA, INDC(NDS)-0833, 2021). A site's number counts its element's sites in the structure's order.", "Our tests had no ²H, and no ¹⁴N in a molecule. Where water or a CH₃, NH₃ or NH₄ group turns, a measured coupling is an average, and can be far smaller.", "The remaining notes are on the crystal's structure and ground state.", "In a crystal of molecules, the gap in r²SCAN+rVV10 was typically 35 to 45% narrower than by G₀W₀ in our tests."], "caution": "Some of these results are doubtful; see the notes after them.", "values": {"sites": {"C1": {"Vzz_1e21_V_per_m2": 2.73, "asymmetry": 0.81}, "C2": {"Vzz_1e21_V_per_m2": 2.02, "asymmetry": 0.51}, "C3": {"Vzz_1e21_V_per_m2": 1.63, "asymmetry": 0.06}, "C4": {"Vzz_1e21_V_per_m2": 2.87, "asymmetry": 0.7}, "C5": {"Vzz_1e21_V_per_m2": 2.83, "asymmetry": 0.16}, "H1": {"Vzz_1e21_V_per_m2": 3.49, "asymmetry": 0.17, "isotope": "2H", "quadrupole_coupling_size_MHz": 0.241, "highest_NQR_line_MHz": 0.191}, "H2": {"Vzz_1e21_V_per_m2": 3.6, "asymmetry": 0.14, "isotope": "2H", "quadrupole_coupling_size_MHz": 0.249, "highest_NQR_line_MHz": 0.195}, "H3": {"Vzz_1e21_V_per_m2": 3.43, "asymmetry": 0.16, "isotope": "2H", "quadrupole_coupling_size_MHz": 0.237, "highest_NQR_line_MHz": 0.187}, "H4": {"Vzz_1e21_V_per_m2": 3.69, "asymmetry": 0.15, "isotope": "2H", "quadrupole_coupling_size_MHz": 0.255, "highest_NQR_line_MHz": 0.201}, "H5": {"Vzz_1e21_V_per_m2": 2.8, "asymmetry": 0.05, "isotope": "2H", "quadrupole_coupling_size_MHz": 0.194, "highest_NQR_line_MHz": 0.148}, "H6": {"Vzz_1e21_V_per_m2": 2.82, "asymmetry": 0.03, "isotope": "2H", "quadrupole_coupling_size_MHz": 0.195, "highest_NQR_line_MHz": 0.148}, "H7": {"Vzz_1e21_V_per_m2": 2.78, "asymmetry": 0.05, "isotope": "2H", "quadrupole_coupling_size_MHz": 0.192, "highest_NQR_line_MHz": 0.146}, "H8": {"Vzz_1e21_V_per_m2": 3.08, "asymmetry": 0.19, "isotope": "2H", "quadrupole_coupling_size_MHz": 0.213, "highest_NQR_line_MHz": 0.17}, "H9": {"Vzz_1e21_V_per_m2": 3.48, "asymmetry": 0.14, "isotope": "2H", "quadrupole_coupling_size_MHz": 0.24, "highest_NQR_line_MHz": 0.189}, "N1": {"Vzz_1e21_V_per_m2": -6.95, "asymmetry": 0.54, "Vzz_axis": "at 55° to its shortest bond (to C)", "isotope": "14N", "quadrupole_coupling_size_MHz": 3.43, "highest_NQR_line_MHz": 3.04}, "N2": {"Vzz_1e21_V_per_m2": -7.98, "asymmetry": 0.22, "Vzz_axis": "at 77° to the line to its nearest atom, an H", "isotope": "14N", "quadrupole_coupling_size_MHz": 3.94, "highest_NQR_line_MHz": 3.18}, "N3": {"Vzz_1e21_V_per_m2": -6.34, "asymmetry": 0.68, "Vzz_axis": "at 56° to its shortest bond (to C)", "isotope": "14N", "quadrupole_coupling_size_MHz": 3.14, "highest_NQR_line_MHz": 2.89}, "N4": {"Vzz_1e21_V_per_m2": -10.1, "asymmetry": 0.25, "Vzz_axis": "at 69° to the line to its nearest atom, an H", "isotope": "14N", "quadrupole_coupling_size_MHz": 5.0, "highest_NQR_line_MHz": 4.07}, "N5": {"Vzz_1e21_V_per_m2": -7.33, "asymmetry": 0.31, "Vzz_axis": "at 86° to the line to its nearest atom, an H", "isotope": "14N", "quadrupole_coupling_size_MHz": 3.62, "highest_NQR_line_MHz": 3.0}, "S": {"Vzz_1e21_V_per_m2": -21.4, "asymmetry": 0.86, "isotope": "33S", "quadrupole_coupling_size_MHz": 35.9, "highest_NQR_line_MHz": 20.0}}}, "structure": {"cell": {"a": 7.727, "b": 8.793, "c": 12.399, "beta": 123.71}, "sites": [["C", "4e", 0.0233, 0.2347, 0.0248], ["C", "4e", 0.0281, 0.5596, 0.3628], ["C", "4e", 0.1911, 0.7458, 0.0611], ["C", "4e", 0.3177, 0.6634, 0.5381], ["C", "4e", 0.3409, 0.56, 0.8404], ["H", "4e", 0.1114, 0.129, 0.4301], ["H", "4e", 0.2298, 0.6595, 0.2257], ["H", "4e", 0.2601, 0.534, 0.1399], ["H", "4e", 0.304, 0.2332, 0.557], ["H", "4e", 0.3756, 0.5767, 0.7673], ["H", "4e", 0.4025, 0.0491, 0.3876], ["H", "4e", 0.4068, 0.6513, 0.9117], ["H", "4e", 0.3899, 0.0918, 0.8981], ["H", "4e", 0.4049, 0.2355, 0.8041], ["N", "4e", 0.1072, 0.1362, 0.1254], ["N", "4e", 0.1639, 0.182, 0.5156], ["N", "4e", 0.2348, 0.5663, 0.4364], ["N", "4e", 0.2859, 0.6448, 0.169], ["N", "4e", 0.4731, 0.1723, 0.8861], ["S", "4e", 0.065, 0.5703, 0.7667]], "relaxed_in": "r²SCAN+rVV10", "starting_structure": "a measured one from the Crystallography Open Database"}, "ground_state": {"method": "r²SCAN+rVV10", "program": "dft", "energy_above_hull_meV_per_atom": 107, "magnetic_order": "none"}, "notes_on_the_results": {"notes": ["By Löwdin's projections, N2's p orbital along the axis of Vzz holds 1.69 electrons, and the two across it 1.27 each on average; N4's p orbital along the axis of Vzz holds 1.79 electrons, and the two across it 1.24 each on average; N5's p orbital along the axis of Vzz holds 1.68 electrons, and the two across it 1.29 each on average. These counts move charge from anions to cations, so they compare only between sites with like neighbours, and to about 0.03 electron. In our tests such counts followed large changes of a gradient, but not always those of about 10%.", "Where the asymmetry is near 1, Vzz's sign and axis say little."]}, "run_times": {"this_property": ["r²SCAN+rVV10 single point with electric field gradients (80 atoms, 60 k-points): 22 s on 16 vCPUs (AMD EPYC).", "r²SCAN+rVV10 single point (80 atoms, 60 k-points): 28 s on 16 vCPUs (AMD EPYC).", "Together these used 13 vCPU-minutes."]}}